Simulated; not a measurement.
{"formula": "Co3Al2Si3O12", "space_group": "Ia-3d", "property": "the elastic constants, and the bulk, shear and Young's moduli", "method": {"name": "small strains, starting from the crystal as relaxed in revPBE", "program": "our DFT code", "run_in": "revPBE", "as_run": ["Our DFT code strained the relaxed crystal, in revPBE."], "in_general": "The cell is strained slightly along each independent direction, its atoms are relaxed, and the elastic constants are read from the stresses, in the ground state's own method and magnetic order. The moduli are Hill's means for a dense polycrystal at 0 K. They say how a perfect crystal gives at first, and nothing of when it yields or breaks. Our DFT code, VASP or ABINIT gives the forces and stresses, and our own scripts fit the constants to them. Outside our DFT code they also relax the atoms, and they correct VASP's stress for its cutoff."}, "notes": ["Our DFT code strained the relaxed crystal, in revPBE."], "structure": {"cell": {"a": 11.642}, "sites": [["Co", "24c", 0.125, 0, 0.25], ["Al", "16a", 0, 0, 0], ["Si", "24d", 0.375, 0, 0.25], ["O", "96h", 0.0337, 0.0505, 0.653]], "relaxed_in": "revPBE", "starting_structure": "a measured one from the Crystallography Open Database"}, "values": {"bulk_modulus_in_GPa": 132, "shear_modulus_in_GPa": 70, "Young's_modulus_in_GPa": 179}, "notes_on_the_results": {"notes": ["Elastic constants in GPa (atoms relaxed under strains of about 1%): C₁₁ = 228, C₁₂ = 84.6, C₄₄ = 69.1.", "A polycrystal, by Hill's mean: bulk modulus 132 GPa, shear modulus 70.2 GPa, Young's modulus 179 GPa, Poisson's ratio 0.27."]}, "run_times": {"this_calculation": ["Our DFT code, revPBE relaxation in a fixed cell for the elastic constants, 3 runs (80 atoms, 3×3×3 k-mesh, spin-polarised): from 90 s (3 steps) to 3.0 min (7 steps) on 16 vCPUs, summing to 6.5 min."]}}